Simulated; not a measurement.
{"formula": "Tl3NpV2S6", "space_group": "C2/m", "property": "magnetic ground state among collinear orders", "method": {"name": "r²SCAN", "program": "dft", "known_error": "On compounds of Ce, Yb and the actinides in our tests, it told rightly whether a magnet has a net moment or is an antiferromagnet in 29 of 41, and gave moments to 30 of 43 that have no magnetic order."}, "notes": ["The moments are spins alone, and a site's is that within a sphere whose radius is about 0.4 of its atom's shortest bond.", "A label such as S1 counts that element's sites, in the structure's order.", "The values with spin–orbit coupling rest on a further run, with no atom moved and the spins started along c. All the others leave it out. A small change in an actinide's spin doesn't show that the coupling matters little.", "The polarisation is averaged over about 0.1 eV.", "A partly filled 5f shell has several states in r²SCAN, and a calculation can end in one that is up to 0.1 eV per atom above the lowest, with another gap and another ranking of the magnetic orders.", "The moments on neptunium are the spins alone, without the orbital moment, which opposes the spin and is usually as large or larger. The real moments on neptunium, and their order, may be quite different, or they may vanish.", "Without a U, r²SCAN can turn an insulating sulfide or selenide with moments into a metal, as r²SCAN did GaV₄S₈ in our tests, though most such metals had no gap in HSE06 either.", "r²SCAN can give a metal moments that are too large, or that the real one lacks, and can choose the wrong order."], "caution": "Some of these results are doubtful; see the notes after them.", "values": {"magnetic_order": "ferromagnetic", "kind_of_order_is_decided_in_this_method": false, "net_moment_μB_per_formula_unit": 8.0, "magnetisation_T": 0.34, "site_moments_μB": {"Np": 3.16, "V": [2.12, 1.99], "S1": -0.07, "S2": -0.06}, "spin_polarisation_at_fermi_level_percent": 100, "whole_band_gap_of_the_insulating_spin_eV": 1.17, "with_spin_orbit": {"sizes_of_spin_moments_μB": {"Np": 2.98, "V": {"from": 1.99, "to": 2.11}}, "net_spin_moment_μB_per_formula_unit": 7.86}, "without_it_on_the_same_k_points": {"sizes_of_spin_moments_μB": {"Np": 3.16, "V": {"from": 1.99, "to": 2.12}}, "net_spin_moment_μB_per_formula_unit": 8.0}, "list_of_orders_from_another_structure_or_filling": [{"order": "parallel spins", "energy_meV_per_magnetic_atom": 0}, {"order": "spins opposed in 1/3 of the V–V pairs at 3.75 Å, half of the Np–V pairs at 3.75 Å and half at 7.79 Å", "energy_meV_per_magnetic_atom": 0.5}, {"order": "spins opposed in 2/3 of the V–V pairs at 3.75 Å, 1/3 of the Np–V pairs at 3.75 Å and none at 7.79 Å", "energy_meV_per_magnetic_atom": 4.5}, {"order": "Np opposed to V (spins opposed in none of the V–V pairs at 3.75 Å, all of the Np–V pairs at 3.75 Å and all at 7.79 Å)", "energy_meV_per_magnetic_atom": 18.1}, {"order": "spins opposed in all of the V–V pairs at 3.75 Å, half of the Np–V pairs at 3.75 Å and half at 7.79 Å", "energy_meV_per_magnetic_atom": 82}]}, "structure": {"cell": {"a": 6.525, "b": 11.286, "c": 7.759, "beta": 106.26}, "sites": [["Tl", "2a", 0, 0, 0], ["Tl", "4g", 0, 0.3376, 0], ["Np", "2d", 0, 0.5, 0.5], ["V", "4h", 0, 0.1668, 0.5], ["S", "4i", 0.204, 0, 0.681], ["S", "8j", 0.2402, 0.3221, 0.6869]], "relaxed_in": "r²SCAN", "starting_structure": "a calculated one from the Alexandria database"}, "ground_state": {"method": "r²SCAN", "program": "dft", "energy_above_hull_meV_per_atom": 43}, "notes_on_the_results": {"notes": ["Opposed spins lay about as low or lower in the rougher runs, and that order may not have been relaxed in the structure by which parallel spins then gained, so the kind of order isn't decided.", "By their coarse meshes of k-points, the list's energies can be several meV off.", "The runs in the list of orders had another structure, spin state or filling of the orbitals than the ground state, so their energies don't measure the coupling of its spins.", "This is the lowest state found from 14 collinear starts. The list's distances and energies, per Np or V atom, are from rougher runs with fewer k-points, on the structure to which parallel spins first relaxed. With the two compared states relaxed and with the full k-points, the best other state lies 36 meV per Np or V atom higher. The list leaves out further states, from +4.8 up.", "Parallel spins gain 44 meV per Np or V atom by a distortion that changes the crystal's symmetry, to which an opposed order led. Much of that gain may come from another filling of the f orbitals, and not from the atoms' moves.", "Another order, which lay 4.5 meV per Np or V atom above parallel spins in the rougher runs, has no final run on this state's structure. So their lead may be smaller.", "It is a half-metal, with its gap in the minority spin. r²SCAN puts the filled 5f levels of neptunium too high and the empty ones too low, which can close a gap, and then makes its magnetic order and spin polarisation unreliable."]}}